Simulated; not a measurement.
{"formula": "Na2P2S6", "space_group": "P2_1/m", "property": "effective masses", "method": {"name": "r²SCAN without spin–orbit coupling or phonons, as the bare bands' conductivity masses, averaged over each edge's carriers at 300 K", "program": "The DFT code and BoltzTraP2 26.3.1", "known_error": "In our tests against HSE06 with spin–orbit coupling, r²SCAN's mean masses were 8% off for the electrons of 12 semiconductors and 13% off for the holes of nine, which were mostly too light."}, "notes": ["A carrier's mass is the harmonic mean over directions.", "The distance to the next band is the least at one k-point, among the states within 0.1 eV of the edge.", "Coordinates of k are in the reciprocal axes of the conventional cell.", "The remaining notes are on the crystal's structure and ground state.", "The gap in r²SCAN is typically 20 to 30% too narrow, by our tests."], "structure": {"cell": {"a": 6.742, "b": 7.89, "c": 9.062, "beta": 91.44}, "sites": [["Na", "4f", 0.1949, 0.0155, 0.3011], ["P", "2e", 0.7155, 0.25, 0.3754], ["P", "2e", 0.8344, 0.25, 0.0688], ["S", "2e", 0.1277, 0.25, 0.0571], ["S", "2e", 0.4578, 0.25, 0.4754], ["S", "2e", 0.6695, 0.25, 0.8871], ["S", "2e", 0.9554, 0.25, 0.5095], ["S", "4f", 0.2639, 0.5529, 0.7836]], "relaxed_in": "r²SCAN", "starting_structure": "a calculated one from the Materials Project"}, "values": {"electron_mass_mₑ": 2.6, "electron_masses_by_direction_mₑ": {"along b": 1.7, "at 5° from [10−1]": 1.9, "at 22° from [101]": 23}, "electron_density_of_states_mass_mₑ": 4.3, "effective_density_of_conduction_states_at_300_K_per_cm3": 2.2e+20, "conduction_bottom_at": "zone-boundary point k = (0.5, 0, −0.5)", "distance_to_the_next_conduction_band_eV": 0.13, "hole_mass_mₑ": 2.9, "hole_masses_by_direction_mₑ": {"at 5° from the normal to the bc plane": 2.1, "along b": 3.2, "at 5° from c": 3.8}, "hole_density_of_states_mass_mₑ": 6.4, "effective_density_of_valence_states_at_300_K_per_cm3": 4e+20, "valence_top_at": "zone-boundary point k = (0, 0, 0.5)", "distance_to_the_next_valence_band_eV": 0.0}, "ground_state": {"method": "r²SCAN", "program": "dft", "energy_above_hull_meV_per_atom": 0, "magnetic_order": "none"}, "run_times": {"this_property": ["r²SCAN single point with band energies, 5 runs (20 atoms, 24 k-points): from 12 s (bands at 39 k-points) to 30 s (bands at 320 k-points) on 16 vCPUs, summing to 1.8 min.", "r²SCAN single point with band energies (20 atoms, 24 k-points, bands at 1 k-point): 11 s on 4 vCPUs (AMD EPYC).", "BoltzTraP2, band interpolation and Boltzmann transport (20 atoms, 8 bands, 529 irreducible k-points): 6 s on 4 vCPUs (AMD EPYC).", "Together these used 30 vCPU-minutes."]}}